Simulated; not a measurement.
{"formula": "Mg2In3TiS8", "space_group": "R-3m", "property": "electronic permittivity and Born charges", "method": {"name": "HSE06 perturbation theory, with the ions held, on the structure from r²SCAN, in its magnetic order", "program": "dft", "known_error": "In our tests of HSE06 on 15 magnetic insulators, beside four in which it gave no value or didn't finish, the electronic permittivity was typically 6% from the measured one, and no crystal's mean error was much over 10%, except in two compounds of Eu, whose values were 20 and 51% too high."}, "notes": ["The indices and the reflectance, at normal incidence, hold well below the gap and above the vibrations, and the polarisability is by Clausius and Mossotti's relation. A single permittivity is a mean over directions, and the single index and the reflectance follow from the mean electronic permittivity. The principal indices are listed lowest first, and the birefringence is their spread.", "Tensors have x along a and y in the plane of a and b, and a Born tensor is that of the atom at its site's listed position, with a row for each direction of the field. An element's sites are numbered in the structure's order.", "The structure's stability wasn't tested in HSE06.", "The remaining notes are on the crystal's structure and ground state.", "r²SCAN can choose the wrong magnetic order, or give one to a crystal that really has none."], "caution": "Some of these results are doubtful; see the notes after them.", "values": {"electronic_permittivity": 5.72, "refractive_index": 2.39, "principal_refractive_indices": [2.365, 2.365, 2.446], "birefringence": 0.081, "reflectance_below_the_gap": 0.168, "electronic_polarisability_Å3_per_formula_unit": 44.8, "electronic_permittivity_tensor": [[5.59, 0, 0], [0, 5.59, 0], [0, 0, 5.98]], "born_charges_e": [{"site": "Mg", "mean": 2.34, "tensor": [[2.41, 0, 0], [0, 2.41, 0], [0, 0, 2.21]]}, {"site": "In", "mean": 3.4, "tensor": [[2.53, 0, 0], [0, 4.38, -0.71], [0, -0.72, 3.28]]}, {"site": "Ti", "mean": 3.15, "tensor": [[2.54, 0, 0], [0, 2.54, 0], [0, 0, 4.36]]}, {"site": "S1", "mean": -2.22, "tensor": [[-2.07, 0, 0], [0, -2.07, 0], [0, 0, -2.51]]}, {"site": "S2", "mean": -2.26, "tensor": [[-2.34, 0.14, -0.16], [0.14, -2.18, 0.09], [-0.05, 0.03, -2.27]]}]}, "structure": {"cell": {"a": 7.609, "c": 18.368}, "sites": [["Mg", "6c", 0, 0, 0.3759], ["In", "9d", 0.5, 0, 0.5], ["Ti", "3a", 0, 0, 0], ["S", "6c", 0, 0, 0.2423], ["S", "18h", 0.1546, 0.8454, 0.0815]], "relaxed_in": "r²SCAN", "starting_structure": "a calculated one from the Materials Project"}, "ground_state": {"method": "r²SCAN", "program": "dft", "energy_above_hull_meV_per_atom": 33, "magnetic_order": "ferromagnetic", "kind_of_order_is_decided_in_this_method": false}, "notes_on_the_results": {"notes": ["Where the gap without exact exchange is narrow or closed, as it is here, HSE06's electronic permittivity can be far off.", "The remaining notes are on the crystal's structure and ground state.", "The magnetic order is undecided, since the lowest states are too close to rank with confidence.", "The gap depends on the order: in r²SCAN and on the same k-points, another state, with opposed spins and no net moment, has a gap that is 0.06 eV wider.", "Without a U, the gap in r²SCAN of a compound with moments on an open d shell can be several times too narrow."]}, "run_times": {"this_property": ["HSE06 single point (14 atoms, 3×3×3 k-mesh, spin-polarised): 40 s on 16 vCPUs (Intel Xeon).", "HSE06 DFPT permittivity and Born charges with their ground state (14 atoms, 3×3×3 k-mesh, further k-points of its own for the field's response, spin-polarised): 9.2 min on 32 vCPUs (Intel Xeon).", "Together these used 5.1 vCPU-hours."]}}